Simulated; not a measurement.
{"formula": "AuIrSe2", "space_group": "R-3m", "property": "band gap", "method": {"name": "HSE06, without phonons or spin–orbit coupling, but for the values that name the coupling", "program": "dft", "known_error": "In our tests on nine compounds of Pd, Pt or Ir without moments, none an oxide, fluoride or chloride, HSE06 missed the measured gap by 0.3 eV on average, either way."}, "notes": ["In our tests on eight semiconductors of Ru or Ir, HSE06's gaps were 0.3 eV wider than measured on average, and r²SCAN's were the nearer in six.", "HSE06's band edges were sought on its k-mesh, at points where the ground state's bands lie at or near their edges, and where its own levels pointed to a narrower gap. So a place that symmetry doesn't fix is usually taken from those bands, and is only rough.", "The change that spin–orbit coupling makes to the gap is from HSE06 made self-consistent with it.", "Coordinates of k are in the reciprocal axes of the conventional cell."], "values": {"band_gap_eV": 1.53, "gap_type": "indirect", "valence_top_at": "near k = (0, 0.14, 1.25)", "conduction_bottom_at": "near k = (0, 0.33, 0.86)", "least_direct_gap_eV": 2.14, "least_direct_gap_at": "near k = (0, 0.28, 0.92)", "band_gap_with_spin_orbit_eV": 1.45, "least_direct_gap_with_spin_orbit_eV": 2.07}, "structure": {"cell": {"a": 3.751, "c": 21.899}, "sites": [["Au", "3a", 0, 0, 0], ["Ir", "3b", 0, 0, 0.5], ["Se", "6c", 0, 0, 0.1107]], "relaxed_in": "r²SCAN", "starting_structure": "a calculated one from the Alexandria database"}, "ground_state": {"method": "r²SCAN", "program": "dft", "energy_above_hull_meV_per_atom": 36, "band_gap_eV": 0.86, "band_gap_with_spin_orbit_eV": 0.8, "magnetic_order": "none"}, "run_times": {"this_property": ["HSE06 single point with band energies, 3 runs (4 atoms): from 9 s (49 k-points, bands at 3 k-points) to 20 s (196 k-points, bands at 1 k-point) on 16 vCPUs (AMD EPYC), summing to 46 s.", "HSE06+SOC single point with band energies (4 atoms, 49 k-points, bands at 3 k-points): 39 s on 16 vCPUs (AMD EPYC).", "Together these used 23 vCPU-minutes."]}}